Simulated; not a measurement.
{"formula": "Pd2GeSi", "space_group": "Pmc2_1", "property": "electric field gradients and quadrupole couplings", "method": {"name": "r²SCAN", "program": "our DFT code", "known_error": "In our tests on 74 crystals, 83 quadrupole couplings of various elements lay typically 10% from the measured ones, and within 25% four times in five, though small ones can be far off."}, "notes": ["The gradients are for atoms at rest. Vzz is the tensor's principal value of largest size. A coupling is the size of eQVzz/h, for the isotope's tabulated quadrupole moment Q (Stone, IAEA, INDC(NDS)-0833, 2021). A site's number counts its element's sites in the structure's order."], "caution": "Some of these results are doubtful; see the notes after them.", "values": {"sites": {"Pd1": {"Vzz_1e21_V_per_m2": 2.73, "asymmetry": 0.32, "isotope": "105Pd", "quadrupole_coupling_size_MHz": 43.6, "highest_NQR_line_MHz": 12.8}, "Pd2": {"Vzz_1e21_V_per_m2": 2.78, "asymmetry": 0.33, "isotope": "105Pd", "quadrupole_coupling_size_MHz": 44.3, "highest_NQR_line_MHz": 13.0}, "Ge": {"Vzz_1e21_V_per_m2": -5.8, "asymmetry": 0.27, "Vzz_axis": "towards a neighbouring Pd", "isotope": "73Ge", "quadrupole_coupling_size_MHz": 27.5, "highest_NQR_line_MHz": 4.55}, "Si": {"Vzz_1e21_V_per_m2": -2.85, "asymmetry": 0.45}}}, "structure": {"cell": {"a": 3.514, "b": 6.213, "c": 5.664}, "sites": [["Pd", "2a", 0, 0.0554, 0], ["Pd", "2b", 0.5, 0.4363, 0.004], ["Ge", "2a", 0, 0.3259, 0.3254], ["Si", "2b", 0.5, 0.1734, 0.6878]], "relaxed_in": "r²SCAN", "starting_structure": "a calculated one from the Open Quantum Materials Database"}, "ground_state": {"method": "r²SCAN", "program": "our DFT code", "energy_above_hull_meV_per_atom": 62, "magnetic_order": "none"}, "notes_on_the_results": {"notes": ["By Löwdin's projections, Ge's p orbital along the axis of Vzz holds 0.97 electrons, and the two across it 0.88 each on average. These counts move charge from anions to cations, so they compare only between sites with like neighbours, and to about 0.03 electron. In our tests an imbalance of under 0.2 electron followed the gradient poorly.", "The gradient at Pd1 and Pd2 is what is left of large parts that cancel. In our repeats of gradients over 0.3 × 10²¹ V/m² that passed our other checks, our DFT code's and VASP's sizes differed by over a quarter at 3 of 36 sites of Pd and 12 of 55 of Pt.", "At Pd1, Pd2 and Si, a coarser mesh of k-points may change the gradient by up to a quarter, or by 0.04 × 10²¹ V/m² where it is small.", "The remaining notes are on the crystal's structure and ground state.", "Another structure of this formula, one from OQMD in space group P2_1/m, lies 13 meV per atom below the crystal."]}, "run_times": {"this_property": ["Our DFT code, r²SCAN single point with electric field gradients, 2 runs (8 atoms): 16 s (1,456 k-points) and 55 s (3,240 k-points) on 16 vCPUs.", "Our DFT code, r²SCAN single point (8 atoms, 672 k-points): 1.7 min on 4 vCPUs (Intel Xeon).", "Together these used 26 vCPU-minutes."]}}